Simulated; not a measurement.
{"formula": "V2Mn3Al", "space_group": "Cmmm", "property": "magnetic moments under pressure", "method": {"name": "r²SCAN, from cells of slightly less and more volume with the shape and atoms relaxed, at 0 K", "program": "dft", "known_error": "In our tests of r²SCAN on three strongly magnetic metals, the net moment's fall with pressure was within 12% of the measured one in two of them, but three times too small in YFe₂, and in 29 crystals whose d ln m/d ln V was 1 or more, another meta-GGA found no magnetic order in half, and typically differed by a factor of two in the rest."}, "notes": ["r²SCAN can give V, Cr or Mn moments that are too large, or that the real metal lacks, and may then make it far too soft. In one test, on ten metals in which a third or more of the atoms were of those elements and had at least 1 μB, three bulk moduli were 24 to 43% below the measured ones, and the rest within 18%.", "The remaining notes are on the crystal's structure and ground state.", "r²SCAN can give a metal moments that are too large, or that the real one lacks, and can choose the wrong order.", "r²SCAN's large moments on V or Mn made several metals' volumes over 5% too large in our tests."], "values": {"log_moment_slope_with_log_volume": 1.21, "hydrostatic_bulk_modulus_GPa": 103}, "structure": {"cell": {"a": 4.242, "b": 12.73, "c": 3.04}, "sites": [["V", "4i", 0, 0.3374, 0], ["Mn", "2c", 0.5, 0, 0.5], ["Mn", "4j", 0, 0.1697, 0.5], ["Al", "2a", 0, 0, 0]], "relaxed_in": "r²SCAN", "starting_structure": "a calculated one from the Alexandria database"}, "ground_state": {"method": "r²SCAN", "program": "dft", "energy_above_hull_meV_per_atom": 3, "magnetic_order": "ferrimagnetic"}, "notes_on_the_results": {"notes": ["With 2% less and more volume (steps of 0.02 in ln V), and the shape and atoms relaxed, in the same magnetic order, the pressure changes by +2.15 and −1.96 GPa, which is a bulk modulus of 103 GPa. Each 1% of volume changes a by 0.34%, b by 0.32% and c by 0.34%.", "The integral of the spin density's size, which is 2.47 μB per atom, changes by −2.47% when squeezed and by +2.37% when stretched, so d ln m/d ln V is 1.21. The net moment changes by −0.028 and +0.034 μB per formula unit."]}, "run_times": {"this_property": ["r²SCAN relaxation in a fixed cell, 8 runs (6 atoms, 1,080 k-points, spin-polarised): from 12 s (1 step) to 21 s (3 steps) on 16 vCPUs (AMD EPYC), summing to 2.4 min."]}}